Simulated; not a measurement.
{"formula": "Zn2SnSe4", "space_group": "I-42m", "property": "lattice thermal conductivity", "of": {"temperature_K": 600}, "method": {"name": "the phonons' Boltzmann equation with three-phonon, four-phonon and isotope scattering, and wave-like tunnelling between branches, on forces from r²SCAN+rVV10", "program": "The DFT code, phono3py 4.13 and FourPhonon 1.3, with our own scripts for the force constants", "known_error": "In our test of r²SCAN near 300 K on 44 crystals that are bonded in three dimensions, it lay typically 13% above single crystals' measured values and 50% above polycrystals', and one in ten was off by a factor of 2."}, "notes": ["The crystal is taken as perfectly ordered, and any mixing of its elements on one kind of site, as in a solid solution, would usually lower the conductivity, and greatly if their masses differ widely.", "The conductivity is a mean over directions, for the perfect lattice as it is at 0 K, whether or not that survives to this temperature.", "The force constants were fitted to the forces in 148 randomly displaced supercells, with Born charges found by perturbation theory with r²SCAN.", "The strongest bonds set the cubic forces' share, which says little of a loosely held atom.", "The carriers' medians are weighted by the heat that each mode carries, and that of the free path needn't be the product of the other two. These medians follow whichever modes still carry the heat, so more scattering can raise them.", "Branches are counted from the lowest at each wavevector.", "The phonons' mesh has 1,694 wavevectors, and a listed mode's share of the heat is that of all its equivalent wavevectors together. The modes nearest Γ also stand for the longer waves that the mesh misses, so their shares, and those of the lowest frequencies, depend on the mesh. The four-phonon rates are sampled at random, so the lifetime and share of a mode that is scattered mostly that way can be far off.", "Tunnelling between branches is in the conductivity, and is left out of the shares of the heat and of the medians.", "Wavevectors q are in the reciprocal axes of the conventional cell.", "The values leave out spin–orbit coupling.", "The remaining notes are on the crystal's structure and ground state.", "The gap in r²SCAN+rVV10 is typically 20 to 30% too narrow, by our tests.", "With spin–orbit coupling a gap in r²SCAN+rVV10 is usually too narrow, so it needn't be nearer the real one than the gap without."], "values": {"conductivity_W_per_m_K": 2.6, "conductivity_by_axis_W_per_m_K": {"a": 2.3, "b": 2.3, "c": 3.3}, "isotopically_pure_conductivity_W_per_m_K": 2.7, "conductivity_in_100_nm_grains_W_per_m_K": 1.8, "conductivity_by_axis_within_one_100_nm_grain_W_per_m_K": {"a": 1.6, "b": 1.6, "c": 2.3}, "frequency_below_which_heat_is_carried_in_100_nm_grains_cm-1": {"50%": 42, "90%": 81}, "percent_of_heat_by_the_lowest_three_branches_in_100_nm_grains": 81, "lattice_thermal_diffusivity_mm2_per_s": 1.6, "isochoric_heat_capacity_MJ_per_m3_K": 1.62, "heat_carriers": {"median_free_path_nm": 35, "median_speed_km_per_s": 1.9, "median_lifetime_ps": 17, "percent_of_heat_capacity_that_carries_half_the_heat": 1.2}, "frequency_below_which_heat_is_carried_cm-1": {"50%": 36, "90%": 71}, "percent_of_heat_by_frequency_cm-1": {"0 to 20": 20, "20 to 30": 19, "30 to 40": 20, "40 to 50": 19, "50 to 60": 8, "60 to 70": 5, "70 to 80": 3, "80 to 90": 3, "over 90": 5}, "percent_of_heat_by_branch": {"1": 34, "2": 28, "3": 26, "4": 2, "5": 3, "6": 2, "7 to 21": 7}, "modes_that_carry_the_most_heat": [{"branch": 3, "at": "q = (1/11, 0, 1/7)", "equivalent_wavevectors": 8, "frequency_cm-1": 26, "speed_km_per_s": 3.6, "lifetime_ps": 33, "percent_of_heat": 3.0}, {"branch": 3, "at": "q = (1/11, 0, 0)", "equivalent_wavevectors": 4, "frequency_cm-1": 17, "speed_km_per_s": 3.1, "lifetime_ps": 66, "percent_of_heat": 2.9}, {"branch": 3, "at": "q = (0, 0, 1/7)", "equivalent_wavevectors": 2, "frequency_cm-1": 15, "speed_km_per_s": 3.5, "lifetime_ps": 130, "percent_of_heat": 2.5}, {"branch": 1, "at": "q = (1/11, 0, 1/7)", "equivalent_wavevectors": 8, "frequency_cm-1": 11, "speed_km_per_s": 1.6, "lifetime_ps": 120, "percent_of_heat": 2.3}, {"branch": 1, "at": "q = (1/11, 0, 0)", "equivalent_wavevectors": 4, "frequency_cm-1": 12, "speed_km_per_s": 2.2, "lifetime_ps": 83, "percent_of_heat": 1.8}, {"branch": 2, "at": "q = (1/11, 0, 0)", "equivalent_wavevectors": 4, "frequency_cm-1": 13, "speed_km_per_s": 2.3, "lifetime_ps": 71, "percent_of_heat": 1.7}, {"branch": 3, "at": "q = (1/11, 1/11, 1/7)", "equivalent_wavevectors": 8, "frequency_cm-1": 34, "speed_km_per_s": 3.6, "lifetime_ps": 18, "percent_of_heat": 1.5}, {"branch": 3, "at": "q = (1/11, 1/11, 0)", "equivalent_wavevectors": 4, "frequency_cm-1": 27, "speed_km_per_s": 3.3, "lifetime_ps": 39, "percent_of_heat": 1.5}], "heat_capacity_weighted_anharmonic_linewidth_percent_of_frequency": 2.3, "that_linewidth_without_four_phonon_scattering_percent": 1.3, "cubic_forces_at_classical_thermal_displacements_percent_of_harmonic": 27, "four_phonon_percent_of_heat_carrying_phonons_scattering": 17, "tunnelling_percent_of_conductivity": 4}, "structure": {"cell": {"a": 5.627, "c": 11.143}, "sites": [["Zn", "4d", 0, 0.5, 0.25], ["Sn", "2a", 0, 0, 0], ["Se", "8i", 0.229, 0.229, 0.378]], "relaxed_in": "r²SCAN+rVV10", "starting_structure": "a calculated one, made by putting other elements into a structure from the Materials Project or the Crystallography Open Database and relaxing it with the learned potential PET-OMat"}, "ground_state": {"method": "r²SCAN+rVV10", "program": "dft", "energy_above_hull_meV_per_atom": 25, "magnetic_order": "none"}, "notes_on_the_results": {"notes": ["The conductivity would be 22% higher without four-phonon scattering, and unchanged in the relaxation-time approximation.", "Our own correction for the longest sound waves, which phono3py's mesh samples poorly, gives 9% of the conductivity.", "The grains' walls are taken to scatter every phonon. The conductivity in grains includes 0.11 W/(m K) of tunnelling, which was calculated again with the walls' scattering added to the modes' widths. The values by axis within one grain include tunnelling.", "Tunnelling isn't calculated again for the mean values without four-phonon scattering and with one isotope of each element, but is held at 0.11 W/(m K).", "By the fitted force constants, the lowest optical mode at Γ is 73 cm⁻¹, moving the atoms mostly perpendicular to c, with 54% of its kinetic energy on Se, 31% on Zn and 14% on Sn; and the lowest mode of the waves that double the cell, at q = (1/2, 1/2, 0), is 37 cm⁻¹, with 48% of its kinetic energy on Se, 29% on Sn and 23% on Zn. Under 40 cm⁻¹ the fit can be off by tens of cm⁻¹, and can hide a weak instability. A mode can be low because its atoms are heavy, so these shares needn't show which atom is held most loosely.", "A separate calculation of its harmonic spectrum, by frozen waves, found no imaginary mode at its own wavevectors."]}, "run_times": {"this_property": ["Drawing of randomly displaced supercells: 1 s on 4 vCPUs (AMD EPYC).", "r²SCAN+rVV10 single point, 112 runs: from 7 s (21 atoms, 18 k-points) to 16 s (35 atoms, 16 k-points) on 16 vCPUs, summing to 19 min.", "r²SCAN+rVV10 single point, 40 runs: from 16 s (21 atoms, 9 k-points) to 26 s (28 atoms, 2×2×2 k-mesh) on 4 vCPUs (AMD EPYC), summing to 13 min.", "r²SCAN DFPT permittivity and Born charges with their ground state (7 atoms, 147 k-points, further k-points of its own for the field's response): 22 s on 16 vCPUs (AMD EPYC).", "phono3py and FourPhonon, phonon Boltzmann transport with three-phonon scattering and randomly sampled four-phonon processes, after a fit of force constants to given forces (7 atoms, 1,694 three-phonon q-points): 6.4 min on 16 vCPUs (AMD EPYC).", "Together these used 7.7 vCPU-hours."]}}